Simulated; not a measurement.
{"formula": "Ti2Rh2In3", "space_group": "R-3m", "property": "Bader charges", "method": {"name": "r²SCAN, with Bader's analysis of the density", "program": "our DFT code", "known_error": "In our tests on over 100 crystals, our DFT code's and VASP's mean charges of an element differed by 0.01 e in the median, and by about 0.3 e at most, in perchlorates, where our DFT code's match a calculation with all the electrons."}, "notes": ["Sites are numbered by element in the order of the structure's list, and are given only where an element's atoms differ by 0.05 e or more.", "A Bader charge is not an oxidation state: in a salt it's usually smaller, and in an alloy it also counts how the atoms share the space.", "Our own script averages the atoms' charges, and gives any maximum of the density on a bond between two like atoms of a non-metal or metalloid to those atoms.", "Electrons between the atoms, as in an electride, count as an atom's unless the density has a maximum there."], "values": {"mean_charges_e": {"Ti": 1.35, "Rh": -1.52, "In": 0.11}, "charges_of_unlike_sites_e": {"In1": -0.03, "In2": 0.17}, "mean_basin_volumes_Å3": {"Ti": 10.9, "Rh": 22.6, "In": 20.2}}, "structure": {"cell": {"a": 4.476, "c": 22.079}, "sites": [["Ti", "6c", 0, 0, 0.3847], ["Rh", "6c", 0, 0, 0.2636], ["In", "3a", 0, 0, 0], ["In", "6c", 0, 0, 0.1345]], "relaxed_in": "r²SCAN", "starting_structure": "a calculated one from the Alexandria database"}, "ground_state": {"method": "r²SCAN", "program": "our DFT code", "energy_above_hull_meV_per_atom": 63, "magnetic_order": "none"}, "run_times": {"this_property": ["Our DFT code, r²SCAN single point with Bader charges (7 atoms, 864 k-points): 23 s on 4 vCPUs (AMD EPYC)."]}}